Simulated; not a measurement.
{"formula": "Zr4ON3F5", "space_group": "P2_1/c", "property": "effective masses", "method": {"name": "r²SCAN without spin–orbit coupling or phonons, as the bare bands' conductivity masses, averaged over each edge's carriers at 300 K", "program": "The DFT code and BoltzTraP2 26.3.1", "known_error": "In our tests against HSE06 with spin–orbit coupling, r²SCAN's mean masses were 8% off for the electrons of 12 semiconductors and 13% off for the holes of nine, which were mostly too light."}, "notes": ["A carrier's mass is the harmonic mean over directions.", "The distance to the next band is the least at one k-point, among the states within 0.1 eV of the edge.", "Coordinates of k are in the reciprocal axes of the conventional cell.", "The remaining notes are on the crystal's structure and ground state.", "The gap in r²SCAN is typically 20 to 30% too narrow, by our tests."], "values": {"electron_mass_mₑ": 1.1, "electron_masses_by_direction_mₑ": {"along b": 0.81, "at 3° from the normal to the ab plane": 0.96, "at 3° from a": 2.9}, "electron_density_of_states_mass_mₑ": 1.2, "effective_density_of_conduction_states_at_300_K_per_cm3": 3.4e+19, "conduction_bottom_at": "zone-boundary point k = (0.5, 0, 0)", "distance_to_the_next_conduction_band_eV": 0.0, "hole_mass_mₑ": 1.4, "hole_masses_by_direction_mₑ": {"along b": 0.51, "along a": 4.9, "along c": 31}, "hole_density_of_states_mass_mₑ": 2.5, "effective_density_of_valence_states_at_300_K_per_cm3": 9.8e+19, "valence_top_at": "Γ", "distance_to_the_next_valence_band_eV": 0.0}, "structure": {"cell": {"a": 5.148, "b": 5.37, "c": 21.549, "beta": 90.31}, "sites": [["Zr", "4e", 0.1867, 0.2099, 0.1279], ["Zr", "4e", 0.1903, 0.7338, 0.75], ["Zr", "4e", 0.1982, 0.733, 0.5007], ["Zr", "4e", 0.1989, 0.2169, 0.3717], ["O", "4e", 0.0154, 0.0372, 0.5601], ["N", "4e", 0.0295, 0.0373, 0.938], ["N", "4e", 0.0408, 0.0049, 0.6856], ["N", "4e", 0.0435, 0.0056, 0.8123], ["F", "4e", 0.424, 0.1216, 0.2515], ["F", "4e", 0.4313, 0.6277, 0.6514], ["F", "4e", 0.4355, 0.6388, 0.8506], ["F", "4e", 0.452, 0.1182, 0.0477], ["F", "4e", 0.4755, 0.1215, 0.4488]], "relaxed_in": "r²SCAN", "starting_structure": "a calculated one from the Materials Project"}, "ground_state": {"method": "r²SCAN", "program": "dft", "energy_above_hull_meV_per_atom": 0, "magnetic_order": "none"}, "run_times": {"this_property": ["r²SCAN single point with band energies, 6 runs (52 atoms, 18 k-points): from 19 s (bands at 30 k-points) to 2.7 min (bands at 320 k-points) on 16 vCPUs (AMD EPYC), summing to 10 min.", "BoltzTraP2, band interpolation and Boltzmann transport (52 atoms, 8 bands, 565 irreducible k-points): 14 s on 4 vCPUs (AMD EPYC).", "Together these used 2.7 vCPU-hours."]}}